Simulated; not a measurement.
{"formula": "Ti3Pd4Zn2", "space_group": "C2/m", "property": "relaxed structure and formation energy", "method": {"name": "r²SCAN", "program": "dft", "known_error": "On alloys and other crystals with few anions or none in our tests, it missed measured formation enthalpies by 0.05 eV per atom and volumes by 1.5% on average. Its competing phases and elements may have used any of our builds. Put on one zero, their energies agreed within 0.13 meV per atom in nine of ten, but about one magnetic run in fifty ended in another state."}, "notes": ["A learned potential took the relaxation's first steps, and DFT finished it. No distortion of lower symmetry was looked for, except any that an order of spins or orbitals brings, so the crystal may be unstable against one.", "The hull is built from a list of measured and predicted phases of these elements, in the same method. Most of those were relaxed by a learned potential and then loosely by DFT, which in a few left the potential's cell as it was.", "In our tests the cohesive energies of 22 transition metals missed by 0.4 eV per atom on average, and a compound carries its elements' errors in proportion.", "The states at the Fermi level are averaged over about 0.1 eV.", "A label such as Ti1 counts that element's sites, in the structure's order.", "The formation energy is relative to ω-Ti (lower in r²SCAN than its usual form), fcc Pd (ferromagnetic in r²SCAN, unlike the real metal; the moments lower that metal by about 10 meV per Pd atom) and hcp Zn.", "Our list of phases has no other structure of this formula, so none was compared."], "structure": {"cell": {"a": 13.257, "b": 3.173, "c": 6.864, "beta": 109.82}, "sites": [["Ti", "2a", 0, 0, 0], ["Ti", "4i", 0.1324, 0, 0.6395], ["Pd", "4i", 0.2004, 0, 0.3157], ["Pd", "4i", 0.4846, 0, 0.69], ["Zn", "4i", 0.327, 0, 0.001]], "relaxed_in": "r²SCAN", "before_relaxation": {"source": "a calculated one from the Alexandria database", "space_group": "C2/m", "cell": {"a": 13.348, "b": 3.204, "c": 6.923, "beta": 110.12}, "sites": [["Ti", "2a", 0, 0, 0], ["Ti", "4i", 0.1321, 0, 0.6399], ["Pd", "4i", 0.2007, 0, 0.3168], ["Pd", "4i", 0.484, 0, 0.6892], ["Zn", "4i", 0.3278, 0, 0.0014]]}}, "values": {"formation_energy_eV_per_atom": -0.531, "energy_above_hull_meV_per_atom": 55, "cohesive_energy_eV_per_atom": 4.24, "band_gap_eV": 0.0, "states_at_fermi_level_per_eV_per_atom": 0.49, "unenhanced_sommerfeld_coefficient_mJ_per_K2_per_mol_of_atoms": 1.16, "density_g_per_cm3": 8.56, "volume_Å3_per_atom": 15.09, "magnetic_order": "none", "dimensions_of_bonding": 3, "is_polar": false, "nearest_neighbours_Å": {"Zn–Zn": 2.58, "Ti–Pd": 2.61, "Pd–Zn": 2.62}, "neighbours": {"Ti1": "6 Pd (4 at 2.61 and 2 at 2.80 Å), 4 Zn at 2.79 Å and 2 Ti at 3.17 Å", "Ti2": "7 Pd at 2.63 to 2.77 Å, 3 Zn (2 at 2.83 and 1 at 2.91 Å) and 3 Ti (2 at 3.17 and 1 at 3.38 Å)", "Pd1": "2 Zn at 2.62 Å, 4 Ti (2 at 2.66, 1 at 2.67 and 1 at 2.80 Å) and 6 Pd (2 at 2.90, 2 at 2.91 and 2 at 3.17 Å) [1 more Zn at 3.15 Å]", "Pd2": "6 Ti (2 at 2.61, 2 at 2.63 and 2 at 2.77 Å), 1 Zn at 2.67 Å and 3 Pd (1 at 2.77 and 2 at 2.91 Å)", "Zn": "2 Zn at 2.58 Å, 3 Pd (2 at 2.62 and 1 at 2.67 Å) and 5 Ti (2 at 2.79, 2 at 2.83 and 1 at 2.91 Å)"}, "lowest_mixture_of_other_formulas": [{"formula": "Ti2Pd3Zn", "space_group": "P4mm", "share_of_atoms": 0.667, "formation_energy_eV_per_atom": -0.617, "structure_is_by_analogy": true}, {"formula": "TiPdZn", "space_group": "P6_3/mmc", "share_of_atoms": 0.333, "formation_energy_eV_per_atom": -0.524, "structure_is_by_analogy": true}], "energy_above_that_mixture_meV_per_atom": 55}, "notes_on_the_results": {"notes": ["No lower state came from starting with parallel or opposed spins."]}, "run_times": {"relaxation_and_ground_state": ["The learned potential PET-MAD, first guess at the structure, which DFT may not use (9 atoms): 8 s on 4 vCPUs (AMD EPYC).", "r²SCAN single point, 8 runs (9 atoms): from 18 s (240 k-points, light settings) to 53 s (240 k-points, spin-polarised, light settings) on 4 vCPUs (Intel Xeon), summing to 3.4 min.", "r²SCAN single point, 5 runs: from 21 s (9 atoms, 756 k-points) to 44 s (18 atoms, 144 k-points, spin-polarised, light settings) on 16 vCPUs (Intel Xeon), summing to 2.5 min.", "r²SCAN relaxation (9 atoms, 288 k-points, 7 steps): 19 s on 16 vCPUs (Intel Xeon).", "r²SCAN single point with band energies (9 atoms, 405 k-points, bands at 482 k-points): 12 s on 16 vCPUs (Intel Xeon).", "Together these used 62 vCPU-minutes."]}}